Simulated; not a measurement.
{"formula": "K3Mg2HgF9", "space_group": "P-3m1", "property": "spin–orbit splittings at the band edges", "method": {"name": "r²SCAN with spin–orbit coupling", "program": "dft", "known_error": "In our tests on 11 semiconductors with no atom heavier than tellurium, r²SCAN's split-off energies were typically 5% under the measured ones (in Carrier and Wei, arXiv:cond-mat/0403409), while its gaps are usually too narrow, and its spin splittings have had only one test against measurement (Sakano et al., arXiv:1205.3005)."}, "notes": ["The bands, and so the gap, were made self-consistent with spin–orbit coupling, with no atom moved.", "The crystal has an inversion, which with time reversal keeps every level twofold, so no band's spins are split.", "The remaining notes are on the crystal's structure and ground state.", "The gap of a halide in r²SCAN is typically 25 to 35% too narrow, by our tests.", "With spin–orbit coupling a gap in r²SCAN is usually too narrow, so it needn't be nearer the real one than the gap without."], "values": {"r²SCAN_gap_without_the_coupling_eV": 4.17, "r²SCAN_gap_with_the_coupling_eV": 4.04, "valence_top_at": "A", "conduction_bottom_at": "Γ", "valence_spin_splitting_meV": 0, "valence_spin_splitting_coefficient_α_eV_Å": 0, "conduction_spin_splitting_meV": 0, "conduction_spin_splitting_coefficient_α_eV_Å": 0}, "structure": {"cell": {"a": 5.825, "c": 7.298}, "sites": [["K", "1a", 0, 0, 0], ["K", "2d", "1/3", "2/3", 0.3284], ["Mg", "2d", "1/3", "2/3", 0.8518], ["Hg", "1b", 0, 0, 0.5], ["F", "3e", 0.5, 0, 0], ["F", "6i", 0.1767, 0.8233, 0.6906]], "relaxed_in": "r²SCAN", "starting_structure": "a calculated one from the Alexandria database"}, "ground_state": {"method": "r²SCAN", "program": "dft", "energy_above_hull_meV_per_atom": 24, "magnetic_order": "none"}, "notes_on_the_results": {"notes": ["Without the coupling, neither edge is a threefold level that lies clear of the other bands, so no split-off energy is given."]}, "run_times": {"this_property": ["r²SCAN+SOC single point with band energies (15 atoms, 4×4×4 k-mesh, with a search for the band edges over many further k-points): 12 s on 16 vCPUs (Intel Xeon)."]}}